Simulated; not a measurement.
{"formula": "K2Ni3S4", "space_group": "Fddd", "property": "surface energy and band edges", "of": {"face": "(0 0 1)", "termination": "K, with 2 S at 0.63 Å beneath it as cut"}, "method": {"name": "r²SCAN on a slab, with HSE06 for the band edges that are marked so", "program": "dft", "known_error": "In our tests on ten faces, ionisation energies were on average 0.4 eV off in HSE06 and 0.8 in r²SCAN, and up to 1.1 and 1.7 too low (MgO), and seven faces' affinities 0.3 and 0.4 eV off on average, and up to 0.9 and 1.2; the surface energy is untested."}, "notes": ["The cut breaks 14.0 K–S (3.45 Å) bonds per nm², for the two new faces together.", "The slab is bare and stoichiometric. A learned potential (PET-OMat) chose its cut and starting positions, from which r²SCAN relaxed it, with its middle held. A reconstruction may have been missed."], "caution": "Some of these results are doubtful; see the notes after them.", "structure": {"origin_choice": 2, "cell": {"a": 5.717, "b": 10.016, "c": 26.219}, "sites": [["K", "16g", 0.125, 0.125, 0.5458], ["Ni", "8a", 0.125, 0.125, 0.125], ["Ni", "16g", 0.125, 0.125, 0.3744], ["S", "32h", 0.121, 0.2912, 0.0699]], "relaxed_in": "r²SCAN", "starting_structure": "a measured one from the Crystallography Open Database", "slab": {"atoms": 36, "thickness_A": 26.2, "surface_cell": {"a": 5.72, "b": 5.77, "gamma": 60.3}}}, "values": {"surface_energy_J_per_m2": 0.1, "ionisation_energy_eV": 3.18, "electron_affinity_eV": 2.2, "ionisation_energy_hse06_eV": 3.91, "electron_affinity_hse06_eV": 1.71, "gap_at_face_eV": 0.97, "tensile_surface_stress_averaged_over_directions_N_per_m": 0.2, "outer_atoms_move_out_from_slab_middle_A": {"K": -0.05}}, "ground_state": {"method": "r²SCAN", "program": "dft", "energy_above_hull_meV_per_atom": 0, "magnetic_order": "none"}, "notes_on_the_results": {"notes": ["The face is weakly bound and r²SCAN lacks long-range dispersion forces, so its surface energy may be too low.", "The remaining notes are on the crystal's structure and ground state.", "At its size, the gap in r²SCAN is typically 20 to 40% too narrow, by our tests, and can be under half the real one."]}, "run_times": {"this_property": ["The learned potential PET-OMat, first guess at the structure, which DFT may not use (18 atoms): 10 s on 4 vCPUs (AMD EPYC).", "The learned potential PET-OMat, screening and relaxations of candidate slabs, 2 runs: 3.4 min (at most 200 atoms, 1 face) and 6.0 min (at most 128 atoms, 13 faces) on 16 vCPUs (AMD EPYC).", "r²SCAN relaxation in a fixed cell, 2 runs (16 k-points, cell with vacuum): 8 s (18 atoms, 3 steps) and 15 s (36 atoms, 2 steps) on 16 vCPUs (Intel Xeon).", "r²SCAN single point, 3 runs (18 atoms): from 14 s (9 k-points, cell with vacuum) to 32 s (75 k-points) on 4 vCPUs (Intel Xeon), summing to 63 s.", "r²SCAN single point (36 atoms, 25 k-points, cell with vacuum): 20 s on 16 vCPUs (Intel Xeon).", "r²SCAN single point with band energies (36 atoms, 25 k-points, bands at 38 k-points, cell with vacuum): 63 s on 16 vCPUs (Intel Xeon).", "r²SCAN single point with band energies, 2 runs (18 atoms, bands at 1 k-point): 18 s (50 k-points) and 18 s (75 k-points) on 4 vCPUs (Intel Xeon).", "HSE06 single point with band energies (18 atoms, 50 k-points, bands at 5 k-points): 42 s on 32 vCPUs (Intel Xeon).", "HSE06 single point (18 atoms, 9 k-points, cell with vacuum): 39 s on 16 vCPUs (Intel Xeon).", "Together these used 3.6 vCPU-hours."]}}